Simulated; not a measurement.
{"formula": "Ra2SbI", "space_group": "R-3m", "property": "electric field gradients and quadrupole couplings", "method": {"name": "r²SCAN+rVV10", "program": "dft", "known_error": "In our tests on 74 crystals, 83 quadrupole couplings of various elements lay typically 10% from the measured ones, and within 25% four times in five, though small ones can be far off."}, "notes": ["The gradients are for atoms at rest. Vzz is the tensor's principal value of largest size. A coupling is the size of eQVzz/h, for the isotope's tabulated quadrupole moment Q (Stone, IAEA, INDC(NDS)-0833, 2021).", "Spin–orbit coupling is left out, which can move the gradients at and beside Sb and I. In our tests it moved some heavy elements' by next to nothing, and Bi's in Bi₂Se₃ by over half.", "We haven't compared a gradient at Ra with measurement, so the known error doesn't cover it.", "The remaining notes are on the crystal's structure and ground state.", "Nearly all the compounds of Ra from which the hull is built are copies of like elements' compounds, so a missing competing phase is likelier than usual.", "The gap in r²SCAN+rVV10 is typically 20 to 30% too narrow, by our tests.", "With spin–orbit coupling a gap in r²SCAN+rVV10 is usually too narrow, so it needn't be nearer the real one than the gap without."], "values": {"sites": {"Ra": {"Vzz_1e21_V_per_m2": 10.4, "asymmetry": 0.0}, "Sb": {"Vzz_1e21_V_per_m2": 4.28, "asymmetry": 0.0, "isotope": "121Sb", "quadrupole_coupling_size_MHz": 56.2, "highest_NQR_line_MHz": 16.9}, "I": {"Vzz_1e21_V_per_m2": -3.86, "asymmetry": 0.0, "Vzz_axis": "along c", "isotope": "127I", "quadrupole_coupling_size_MHz": 64.3, "highest_NQR_line_MHz": 19.3}}}, "structure": {"cell": {"a": 5.201, "c": 25.227}, "sites": [["Ra", "6c", 0, 0, 0.2604], ["Sb", "3a", 0, 0, 0], ["I", "3b", 0, 0, 0.5]], "relaxed_in": "r²SCAN+rVV10", "starting_structure": "a guess, made by putting other elements into another crystal's structure, with its cell estimated from like compounds, by learned potentials and a fit to DFT's volumes"}, "ground_state": {"method": "r²SCAN+rVV10", "program": "dft", "energy_above_hull_meV_per_atom": 0, "magnetic_order": "none"}, "notes_on_the_results": {"notes": ["By Löwdin's projections, I's p orbital along the axis of Vzz holds 1.77 electrons, and the two across it 1.78 each on average. These counts move charge from anions to cations, so they compare only between sites with like neighbours, and to about 0.03 electron. In our tests an imbalance of under 0.2 electron followed the gradient poorly."]}, "run_times": {"this_property": ["r²SCAN+rVV10 single point with electric field gradients (4 atoms, 196 k-points): 10 s on 4 vCPUs (AMD EPYC).", "r²SCAN+rVV10 single point (4 atoms, 196 k-points): 11 s on 4 vCPUs (AMD EPYC).", "Together these used 84 vCPU-seconds."]}}